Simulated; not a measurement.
{"formula": "TbScO3", "space_group": "Pnma", "property": "formation and cohesive energy", "units": {"formation energy": "eV per atom"}, "notes": ["The measured volume is a single paper's, mostly at room temperature, and other papers' can differ from it by 1 or 2%.", "These energies are for 0 K, without zero-point motion, and without spin–orbit coupling unless their method names it.", "The starting structure is a measured one from the Crystallography Open Database, with 20 atoms in the primitive cell.", "Our PAW files hold the 4f electrons of Tb in the core, as those of a trivalent ion, so its 4f moments and levels are left out unless a method treats that shell by name.", "A method without structure_from relaxed the crystal itself. Its time sums all of its runs on this crystal, with any search of magnetic orders. A method with structure_from starts from that ground state, whose runs its time leaves out, and so does one with relaxed_again_from, which then relaxes the crystal by its own method. Runs on elements and free atoms, which many crystals share, are mostly left out too. Machines differ, so like runs' times can differ severalfold. K-points are counted before symmetry."], "calculated": {"the local density approximation": [{"method": "LDA", "program": "our DFT code", "notes": ["Its PAW files were made for PBE, and in tests two programs' LDA formation energies typically differed by 0.01 eV per atom, and by 0.02 in oxides."], "values": {"formation energy": -3.92}, "volume_above_measured_percent": -4.9, "vCPU_hours": 0.073, "longest_run": "Our DFT code, LDA relaxation (20 atoms, 36 k-points, 7 steps): 26 s on 4 vCPUs (AMD EPYC)"}], "GGAs": [{"method": "BLYP", "program": "our DFT code", "values": {"formation energy": -3.667}, "volume_above_measured_percent": 4.4, "vCPU_hours": 0.11, "longest_run": "Our DFT code, BLYP relaxation (20 atoms, 36 k-points, 8 steps): 32 s on 4 vCPUs (AMD EPYC)"}, {"method": "PBE", "program": "VASP 6.6.1", "values": {"formation energy": -3.531}, "volume_above_measured_percent": 1.4}, {"method": "PBE", "program": "our DFT code", "values": {"formation energy": -3.523}, "volume_above_measured_percent": 1.5, "vCPU_hours": 0.073, "longest_run": "Our DFT code, PBE relaxation (20 atoms, 36 k-points, 7 steps): 27 s on 4 vCPUs (AMD EPYC)"}, {"method": "PBEsol", "program": "our DFT code", "values": {"formation energy": -3.632}, "volume_above_measured_percent": -2.1, "vCPU_hours": 0.074, "longest_run": "Our DFT code, PBEsol relaxation (20 atoms, 36 k-points, 7 steps): 26 s on 4 vCPUs (AMD EPYC)"}, {"method": "PBEsol", "program": "VASP 6.6.1", "values": {"formation energy": -3.644}, "volume_above_measured_percent": -2.2}, {"method": "revPBE", "program": "our DFT code", "values": {"formation energy": -3.354}, "volume_above_measured_percent": 3.5, "vCPU_hours": 0.082, "longest_run": "Our DFT code, revPBE relaxation (20 atoms, 36 k-points, 8 steps): 32 s on 4 vCPUs (AMD EPYC)", "notes_on_the_results": {"notes": ["Its formation energy is from hcp Tb (space group P6_3/mmc), hcp Sc (space group P6_3/mmc, ferromagnetic in revPBE, unlike the real metal) and O₂ molecules."]}}, {"method": "RPBE", "program": "our DFT code", "values": {"formation energy": -3.335}, "volume_above_measured_percent": 4.3, "vCPU_hours": 0.082, "longest_run": "Our DFT code, RPBE relaxation (20 atoms, 36 k-points, 8 steps): 32 s on 4 vCPUs (AMD EPYC)", "notes_on_the_results": {"notes": ["Its formation energy is from hcp Tb (space group P6_3/mmc), hcp Sc (space group P6_3/mmc, ferromagnetic in RPBE, unlike the real metal) and O₂ molecules."]}}], "GGAs with dispersion forces": [{"method": "BEEF-vdW", "program": "VASP 6.6.1", "values": {"formation energy": -3.577}, "volume_above_measured_percent": 2.3, "notes_on_the_results": {"notes": ["Its formation energy is from hcp Tb (space group P6_3/mmc), hcp Sc (space group P6_3/mmc, ferromagnetic in BEEF-vdW, unlike the real metal) and O₂ molecules."]}}, {"method": "optB86b-vdW", "program": "VASP 6.6.1", "values": {"formation energy": -3.771}, "volume_above_measured_percent": -0.7}, {"method": "optB88-vdW", "program": "VASP 6.6.1", "values": {"formation energy": -3.86}, "volume_above_measured_percent": 0.2}, {"method": "PBE+D3", "program": "our DFT code", "values": {"formation energy": -3.624}, "volume_above_measured_percent": -0.6, "vCPU_hours": 0.072, "longest_run": "Our DFT code, PBE+D3 relaxation (20 atoms, 36 k-points, 7 steps): 26 s on 4 vCPUs (AMD EPYC)"}, {"method": "rev-vdW-DF2", "program": "VASP 6.6.1", "values": {"formation energy": -3.755}, "volume_above_measured_percent": -0.5}, {"method": "revPBE+D3", "program": "our DFT code", "values": {"formation energy": -3.554}, "volume_above_measured_percent": -0.5, "vCPU_hours": 0.077, "longest_run": "Our DFT code, revPBE+D3 relaxation (20 atoms, 36 k-points, 7 steps): 26 s on 4 vCPUs (AMD EPYC)"}, {"method": "rVV10", "program": "VASP 6.6.1", "values": {"formation energy": -3.765}, "volume_above_measured_percent": 2.3}, {"method": "vdW-DF-cx", "program": "VASP 6.6.1", "values": {"formation energy": -3.717}, "volume_above_measured_percent": -1.6}, {"method": "vdW-DF2", "program": "VASP 6.6.1", "values": {"formation energy": -3.89}, "volume_above_measured_percent": 5.9}, {"method": "vdW-DF3-opt2", "program": "VASP 6.6.1", "values": {"formation energy": -3.793}, "volume_above_measured_percent": -1.0}], "meta-GGAs": [{"method": "LAK", "program": "VASP 6.6.1", "values": {"formation energy": -3.847}, "volume_above_measured_percent": 1.7, "notes_on_the_results": {"notes": ["Its formation energy is from hcp Tb (space group P6_3/mmc, with weak ferromagnetic 5d moments in LAK), hcp Sc (space group P6_3/mmc, ferromagnetic in LAK, unlike the real metal) and O₂ molecules."]}}, {"method": "MS2", "program": "VASP 6.6.1", "values": {"formation energy": -3.659}, "volume_above_measured_percent": -1.3, "notes_on_the_results": {"notes": ["Its formation energy is from hcp Tb (space group P6_3/mmc), hcp Sc (space group P6_3/mmc, ferromagnetic in MS2, unlike the real metal) and O₂ molecules."]}}, {"method": "revTPSS", "program": "VASP 6.6.1", "notes": ["In our tests this functional took one or more elements, which it isn't run on, to energies that seem too low by over 0.1 eV per atom. A compound could do the same."], "values": {"formation energy": -3.608}, "volume_above_measured_percent": -0.4}, {"method": "r²SCAN", "program": "our DFT code", "values": {}, "volume_above_measured_percent": -0.7, "vCPU_hours": 0.14, "longest_run": "Our DFT code, r²SCAN relaxation (20 atoms, 36 k-points, 6 steps): 21 s on 4 vCPUs (AMD EPYC)", "notes_on_the_results": {"notes": ["Its formation energy is from hcp Tb (space group P6_3/mmc; taken without spin, though weak 5d moments would lower it by about 20 meV per atom), hcp Sc (space group P6_3/mmc, ferromagnetic in r²SCAN, unlike the real metal; the moments lower it by about 40 meV per atom) and O₂ molecules."]}}, {"method": "r²SCAN", "program": "VASP 6.6.1", "values": {}, "volume_above_measured_percent": -0.7, "notes_on_the_results": {"notes": ["Its formation energy is from hcp Tb (space group P6_3/mmc; taken without spin, though weak 5d moments would lower it by about 20 meV per atom), hcp Sc (space group P6_3/mmc, ferromagnetic in r²SCAN, unlike the real metal; the moments lower it by about 40 meV per atom) and O₂ molecules."]}}, {"method": "r²SCAN+D3", "program": "our DFT code", "values": {}, "volume_above_measured_percent": -1.6, "vCPU_hours": 0.078, "longest_run": "Our DFT code, r²SCAN+D3 single point (20 atoms, 180 k-points): 16 s on 4 vCPUs (AMD EPYC)", "notes_on_the_results": {"notes": ["Its formation energy is from hcp Tb (space group P6_3/mmc; taken without spin, though weak 5d moments would lower it by about 20 meV per atom), hcp Sc (space group P6_3/mmc, ferromagnetic in r²SCAN+D3, unlike the real metal; the moments lower it by about 40 meV per atom) and O₂ molecules."]}}, {"method": "r²SCAN+D4", "program": "our DFT code", "values": {}, "volume_above_measured_percent": -1.4, "vCPU_hours": 0.078, "longest_run": "Our DFT code, r²SCAN+D4 single point (20 atoms, 180 k-points): 15 s on 4 vCPUs (AMD EPYC)", "notes_on_the_results": {"notes": ["Its formation energy is from hcp Tb (space group P6_3/mmc; taken without spin, though weak 5d moments would lower it by about 20 meV per atom), hcp Sc (space group P6_3/mmc, ferromagnetic in r²SCAN+D4, unlike the real metal; the moments lower it by about 40 meV per atom) and O₂ molecules."]}}, {"method": "r²SCAN+rVV10", "program": "our DFT code", "values": {}, "volume_above_measured_percent": -1.5, "vCPU_hours": 0.11, "longest_run": "Our DFT code, r²SCAN+rVV10 single point (20 atoms, 36 k-points, spin-polarised): 10 s on 4 vCPUs (AMD EPYC)", "notes_on_the_results": {"notes": ["Its formation energy is from hcp Tb (space group P6_3/mmc; taken without spin, though weak 5d moments would lower it by about 20 meV per atom), hcp Sc (space group P6_3/mmc, ferromagnetic in r²SCAN+rVV10, unlike the real metal; the moments lower it by about 40 meV per atom) and O₂ molecules."]}}, {"method": "SCAN", "program": "VASP 6.6.1", "values": {"formation energy": -3.895}, "volume_above_measured_percent": -1.6, "notes_on_the_results": {"notes": ["Its formation energy is from hcp Tb (space group P6_3/mmc, with weak ferromagnetic 5d moments in SCAN), hcp Sc (space group P6_3/mmc, ferromagnetic in SCAN, unlike the real metal) and O₂ molecules."]}}], "hybrid functionals": [{"method": "B3LYP", "program": "our DFT code", "values": {"formation energy": -3.875}, "volume_above_measured_percent": 1.8, "vCPU_hours": 1.3, "longest_run": "Our DFT code, B3LYP relaxation (20 atoms, 18 k-points, 7 steps): 3.2 min on 16 vCPUs (AMD EPYC)", "notes_on_the_results": {"notes": ["Its formation energy is from hcp Tb (space group P6_3/mmc, with weak ferromagnetic 5d moments in B3LYP), hcp Sc (space group P6_3/mmc, ferromagnetic in the lowest state that our search found in B3LYP, unlike the real metal) and O₂ molecules."]}}, {"method": "HSE06", "program": "our DFT code", "values": {"formation energy": -3.696}, "volume_above_measured_percent": -0.8, "vCPU_hours": 0.86, "longest_run": "Our DFT code, HSE06 relaxation (20 atoms, 18 k-points, 5 steps): 1.7 min on 16 vCPUs (AMD EPYC)", "notes_on_the_results": {"notes": ["Its formation energy is from hcp Tb (space group P6_3/mmc, with weak ferromagnetic 5d moments in HSE06), hcp Sc (space group P6_3/mmc, ferromagnetic in the lowest state that our search found in HSE06, unlike the real metal; the moments lower it by about 60 meV per atom) and O₂ molecules."]}}, {"method": "HSE06+D3", "program": "our DFT code", "values": {"formation energy": -3.812}, "volume_above_measured_percent": -3.4, "vCPU_hours": 1.4, "longest_run": "Our DFT code, HSE06+D3 relaxation (20 atoms, 18 k-points, 6 steps): 3.2 min on 16 vCPUs (Intel Xeon)", "notes_on_the_results": {"notes": ["Its formation energy is from hcp Tb (space group P6_3/mmc, with weak ferromagnetic 5d moments in HSE06+D3), hcp Sc (space group P6_3/mmc, ferromagnetic in the lowest state that our search found in HSE06+D3, unlike the real metal; the moments lower it by about 60 meV per atom) and O₂ molecules."]}}, {"method": "HSEsol", "program": "our DFT code", "values": {"formation energy": -3.807}, "volume_above_measured_percent": -3.2, "vCPU_hours": 1.5, "longest_run": "Our DFT code, HSEsol relaxation (20 atoms, 18 k-points, 6 steps): 3.6 min on 16 vCPUs (Intel Xeon)", "notes_on_the_results": {"notes": ["Its formation energy is from hcp Tb (space group P6_3/mmc, with weak ferromagnetic 5d moments in HSEsol), hcp Sc (space group P6_3/mmc, ferromagnetic in the lowest state that our search found in HSEsol, unlike the real metal) and O₂ molecules."]}}, {"method": "PBE0", "program": "our DFT code", "values": {}, "volume_above_measured_percent": -0.9, "vCPU_hours": 1.4, "longest_run": "Our DFT code, PBE0 relaxation (20 atoms, 18 k-points, 4 steps): 3.5 min on 16 vCPUs (AMD EPYC)", "notes_on_the_results": {"notes": ["Its formation energy is from hcp Tb (space group P6_3/mmc), hcp Sc (space group P6_3/mmc, ferromagnetic in the lowest state that our search found in PBE0, unlike the real metal) and O₂ molecules."]}}, {"method": "r²SCAN0", "program": "our DFT code", "values": {"formation energy": -3.932}, "volume_above_measured_percent": -1.8, "vCPU_hours": 1.0, "longest_run": "Our DFT code, r²SCAN0 relaxation (20 atoms, 18 k-points, 4 steps): 2.3 min on 16 vCPUs (AMD EPYC)", "notes_on_the_results": {"notes": ["Its formation energy is from hcp Tb (space group P6_3/mmc, with weak ferromagnetic 5d moments in r²SCAN0), hcp Sc (space group P6_3/mmc, ferromagnetic in the lowest state that our search found in r²SCAN0, unlike the real metal) and O₂ molecules."]}}, {"method": "r²SCANh", "program": "our DFT code", "values": {"formation energy": -3.893}, "volume_above_measured_percent": -1.2, "vCPU_hours": 0.64, "longest_run": "Our DFT code, r²SCANh relaxation (20 atoms, 18 k-points, 4 steps): 75 s on 16 vCPUs (AMD EPYC)", "notes_on_the_results": {"notes": ["Its formation energy is from hcp Tb (space group P6_3/mmc, with weak ferromagnetic 5d moments in r²SCANh), hcp Sc (space group P6_3/mmc, ferromagnetic in the lowest state that our search found in r²SCANh, unlike the real metal; the moments lower it by about 75 meV per atom) and O₂ molecules."]}}]}, "without_a_value": [{"methods": ["HSE06 in VASP"], "why": "Our set-up doesn't run it."}, {"methods": ["AM05 in VASP"], "why": "It ran, and gave no value of this that we count. Its report says: Elemental O couldn't be calculated in AM05, so there is no formation energy."}, {"methods": ["r²SCAN in ABINIT"], "why": "Our set-up doesn't run it."}, {"methods": ["r²SCAN-L in VASP"], "why": "Our set-up doesn't run it."}, {"methods": ["OFR2 in VASP"], "why": "Our set-up doesn't run it."}], "notes_on_the_results": {"notes_on_several_methods": [{"methods": ["r²SCAN", "r²SCAN+D3", "r²SCAN+D4", "r²SCAN+rVV10"]}]}}